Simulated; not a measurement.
{"formula": "La4Mg3Sn", "space_group": "R-3m", "property": "relaxed structure and formation energy", "method": {"name": "r²SCAN", "program": "dft", "known_error": "On alloys and other crystals with few anions or none in our tests, it missed measured formation enthalpies by 0.05 eV per atom and volumes by 1.5% on average. Its competing phases and elements may have used any of our builds. Put on one zero, their energies agreed within 0.13 meV per atom in nine of ten, but about one magnetic run in fifty ended in another state."}, "notes": ["A learned potential took the relaxation's first steps, and DFT finished it. No distortion of lower symmetry was looked for, except any that an order of spins or orbitals brings, so the crystal may be unstable against one.", "The values with spin–orbit coupling rest on a further run, with no atom moved. All the others leave it out.", "The hull is built from a list of measured and predicted phases of these elements, in the same method. Most of those were relaxed by a learned potential and then loosely by DFT, which in a few left the potential's cell as it was.", "The states at the Fermi level are averaged over about 0.1 eV.", "A label such as La1 counts that element's sites, in the structure's order.", "The formation energy is relative to double hcp La, hcp Mg and grey Sn.", "Our list of phases has no other structure of this formula, so none was compared.", "r²SCAN puts grey tin, the reference for Sn, about 0.1 eV per atom too far below white tin, the metal (against the real difference in Mehl et al., arXiv:2010.07168). So a metal's formation energy can be about 0.1 eV too high for each Sn atom, as our fit to measured intermetallics also finds, with a wide scatter. That changes its energy above the hull only where elemental Sn is a competing phase."], "structure": {"cell": {"a": 5.608, "c": 27.559}, "sites": [["La", "6c", 0, 0, 0.1265], ["La", "6c", 0, 0, 0.3769], ["Mg", "3a", 0, 0, 0], ["Mg", "6c", 0, 0, 0.2553], ["Sn", "3b", 0, 0, 0.5]], "relaxed_in": "r²SCAN", "before_relaxation": {"source": "a calculated one from the Alexandria database", "space_group": "R-3m", "cell": {"a": 5.585, "c": 27.441}, "sites": [["La", "6c", 0, 0, 0.1263], ["La", "6c", 0, 0, 0.3765], ["Mg", "3a", 0, 0, 0], ["Mg", "6c", 0, 0, 0.2544], ["Sn", "3b", 0, 0, 0.5]]}}, "values": {"formation_energy_eV_per_atom": -0.325, "energy_above_hull_meV_per_atom": 43, "cohesive_energy_eV_per_atom": 3.34, "band_gap_eV": 0.0, "states_at_fermi_level_per_eV_per_atom": 1.01, "unenhanced_sommerfeld_coefficient_mJ_per_K2_per_mol_of_atoms": 2.39, "density_g_per_cm3": 4.96, "volume_Å3_per_atom": 31.27, "magnetic_order": "none", "formation_energy_with_spin_orbit_eV_per_atom": -0.326, "band_gap_with_spin_orbit_eV": 0.0, "states_at_fermi_level_with_spin_orbit_per_eV_per_atom": 1.02, "dimensions_of_bonding": 3, "is_polar": false, "nearest_neighbours_Å": {"La–Mg": 3.35, "La–Sn": 3.39}, "neighbours": {"La1": "3 Sn at 3.42 Å, 5 Mg (1 at 3.49, 3 at 3.50 and 1 at 3.55 Å) and 6 La (3 at 3.92 and 3 at 3.96 Å)", "La2": "7 Mg (1 at 3.35, 3 at 3.37 and 3 at 3.45 Å), 1 Sn at 3.39 Å and 6 La (3 at 3.96 and 3 at 4.03 Å)", "Mg1": "8 La (6 at 3.45 and 2 at 3.49 Å)", "Mg2": "8 La at 3.35 to 3.55 Å", "Sn": "8 La (2 at 3.39 and 6 at 3.42 Å) [cube]"}, "shortest_distances_of_other_pairs_Å": {"Mg–Mg": 3.89}, "lowest_mixture_of_other_formulas": [{"formula": "LaMg", "space_group": "Pm-3m", "share_of_atoms": 0.417, "formation_energy_eV_per_atom": -0.125, "structure_is_from": "the Materials Project"}, {"formula": "La5Sn3", "space_group": "P6_3/mcm", "share_of_atoms": 0.333, "formation_energy_eV_per_atom": -0.832, "structure_is_from": "the Materials Project"}, {"formula": "LaMg2", "space_group": "Fd-3m", "share_of_atoms": 0.25, "formation_energy_eV_per_atom": -0.15, "structure_is_from": "the Materials Project"}], "energy_above_that_mixture_meV_per_atom": 43}, "notes_on_the_results": {"notes": ["No lower state came from starting with parallel or opposed spins. The first, coarse run had moments, which died in the relaxation."]}, "run_times": {"relaxation_and_ground_state": ["The learned potential PET-MAD, first guess at the structure, which DFT may not use (8 atoms): 14 s on 4 vCPUs (AMD EPYC).", "r²SCAN single point, 9 runs (8 atoms): from 8 s (196 k-points, light settings) to 23 s (196 k-points, spin-polarised, light settings) on 4 vCPUs (AMD EPYC), summing to 2.6 min.", "r²SCAN single point, 2 runs (16 atoms, 98 k-points, spin-polarised, light settings): 11 to 12 s each on 16 vCPUs (AMD EPYC).", "r²SCAN relaxation, 2 runs (8 atoms, 196 k-points, spin-polarised, 5 steps): 16 to 17 s each on 16 vCPUs (AMD EPYC).", "r²SCAN single point with band energies (8 atoms, 196 k-points, bands at 98 k-points): 11 s on 16 vCPUs (AMD EPYC).", "r²SCAN single point with density of states (8 atoms, 108 k-points, 864-point k-mesh for the density of states): 19 s on 4 vCPUs (AMD EPYC).", "r²SCAN+SOC single point with density of states (8 atoms, 108 k-points, 864-point k-mesh for the density of states): 22 s on 16 vCPUs (AMD EPYC).", "Together these used 36 vCPU-minutes."]}}